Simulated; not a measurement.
{"formula": "Cd5TeS4", "space_group": "I-4m2", "property": "Bader charges", "method": {"name": "r²SCAN+rVV10, with Bader's analysis of the density", "program": "our DFT code", "known_error": "In our tests on over 100 crystals, our DFT code's and VASP's mean charges of an element differed by 0.01 e in the median, and by about 0.3 e at most, in perchlorates, where our DFT code's match a calculation with all the electrons."}, "notes": ["Sites are numbered by element in the order of the structure's list, and are given only where an element's atoms differ by 0.05 e or more.", "A Bader charge is not an oxidation state: in a salt it's usually smaller, and in an alloy it also counts how the atoms share the space.", "Our own script averages the atoms' charges, and gives any maximum of the density on a bond between two like atoms of a non-metal or metalloid to those atoms.", "The values leave out spin–orbit coupling.", "The remaining notes are on the crystal's structure and ground state.", "Without spin–orbit coupling, a narrow gap in r²SCAN+rVV10 of a compound of Sb, Te, Hg or Tl can be too wide as well as too narrow.", "With spin–orbit coupling a gap in r²SCAN+rVV10 is usually too narrow, so it needn't be nearer the real one than the gap without."], "caution": "The crystal's structure or ground state is in some doubt; see the notes after the results.", "structure": {"cell": {"a": 4.256, "c": 29.538}, "sites": [["Cd", "2a", 0, 0, 0], ["Cd", "4e", 0, 0, 0.1896], ["Cd", "4e", 0, 0, 0.4056], ["Te", "2c", 0, 0.5, 0.25], ["S", "4f", 0, 0.5, 0.0472], ["S", "4f", 0, 0.5, 0.6418]], "relaxed_in": "r²SCAN+rVV10", "starting_structure": "a calculated one from the Materials Project"}, "values": {"mean_charges_e": {"Cd": 0.87, "Te": -0.61, "S": -0.93}, "charges_of_unlike_sites_e": {"Cd1": 0.93, "Cd2": 0.77, "Cd3": 0.93}, "mean_basin_volumes_Å3": {"Cd": 21.3, "Te": 41.4, "S": 29.9}}, "ground_state": {"method": "r²SCAN+rVV10", "program": "our DFT code", "energy_above_hull_meV_per_atom": 23, "magnetic_order": "none"}, "notes_on_the_results": {"notes": ["The remaining notes are on the crystal's structure and ground state.", "Learned potentials relaxed some other structures of this formula and put them higher, and DFT didn't calculate them, so one may still be lower."]}, "run_times": {"this_property": ["Our DFT code, r²SCAN+rVV10 single point with Bader charges (10 atoms, 144 k-points): 29 s on 4 vCPUs (AMD EPYC)."]}}